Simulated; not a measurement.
{"formula": "Ni2B", "space_group": "I4/mcm", "property": "relaxed structure and ground state", "method": {"name": "optB86b-vdW", "program": "VASP 6.6.1", "in_general": "The crystal is relaxed with density functional theory in VASP, a plane-wave PAW code, using optB86b-vdW, a nonlocal van der Waals functional, with spin. DFT starts from a learned potential's guess (PET-MAD or PET-OMat) where that lies near the starting structure, and from the starting structure too where the guess goes far. A few collinear magnetic orders are tried wherever a moment survives, and the relaxation keeps the starting symmetry unless such an order lowers it. All this is at 0 K, for perfectly ordered crystals, without zero-point energy, spin–orbit coupling or a Hubbard U. VASP gives the energies, forces and stresses, and our own optimiser moves the atoms and the cell, with the stress corrected for the finite cutoff."}, "values": {"volume_Å3_per_atom": 8.68, "density_g_per_cm3": 8.18, "formation_energy_eV_per_atom": -0.293, "band_gap_eV": 0.0, "magnetic_order": "none"}, "structure": {"cell": {"a": 4.951, "c": 4.249}, "sites": [["Ni", "8h", 0.1691, 0.6691, 0], ["B", "4a", 0, 0, 0.25]], "relaxed_in": "optB86b-vdW", "starting_structure": "a measured one from the Crystallography Open Database", "before_relaxation": {"space_group": "I4/mcm", "cell": {"a": 4.991, "c": 4.247}, "sites": [["Ni", "8h", 0.1677, 0.6677, 0], ["B", "4a", 0, 0, 0.25]]}}, "measured": ["Measured at an unlisted temperature: a = 4.991 Å and c = 4.247 Å (Havinga et al., Journal of the Less Common Metals, 1972; COD 1511265). The relaxed volume is 1.6% smaller. In the measured cell, the relaxed fractional coordinates put every atom within 0.01 Å of its measured place."], "notes_on_the_results": {"notes": ["Relaxed Ni₂B: space group I4/mcm, 6 atoms in the primitive cell, 8.68 Å³ per atom, 8.18 g/cm³", "Neighbours: Ni has 4 B at 2.12 Å and 11 Ni at 2.37 to 2.70 Å. B has 2 B at 2.12 Å and 8 Ni at 2.12 Å.", "Formation energy: −0.293 eV per atom, from ferromagnetic fcc Ni (space group Fm-3m) and α-rhombohedral B (space group R-3m).", "Magnetism: no moments. No lower state came from starting with parallel spins.", "Band gap (optB86b-vdW): none, so it is a metal. The density of states at the Fermi level, averaged over about 0.1 eV, is 0.61 per eV per atom."]}, "run_times": {"this_calculation": ["VASP, optB86b-vdW single point, 5 runs (6 atoms): from 26 s (8×8×8 k-mesh, light settings) to 48 s (864 k-points) on 16 vCPUs, summing to 3.2 min.", "The learned potential PET-OMat, finite-difference Hessian to precondition DFT's relaxation, 2 runs (6 atoms): 10 to 11 s each on 4 vCPUs (AMD EPYC).", "VASP, optB86b-vdW relaxation, 2 runs (6 atoms, 3 steps): 82 s (360 k-points) and 2.4 min (864 k-points) on 16 vCPUs.", "VASP, optB86b-vdW single point with band energies (6 atoms, 864 k-points, bands at 216 k-points): 99 s on 16 vCPUs (Intel Xeon).", "Together these used 2.3 vCPU-hours."]}}